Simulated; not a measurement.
{"formula": "Sc4Ni2InGe4", "space_group": "C2/m", "property": "orbital make-up of the electronic states", "method": {"name": "r²SCAN, with Löwdin's projections of the states", "program": "our DFT code", "known_error": "In our tests on 61 crystals, our DFT code and VASP agreed within 0.05 eV on a centre and 1 point on a share nine times in ten, but another choice of orbitals often changes a share by 10 to 60% of itself, and typically moves a centre by 0.1 eV, or by 0.3 for an early metal's d and 0.7 for a metal's p."}, "notes": ["Our DFT code projects the states on free atoms' orbitals, made orthogonal by Löwdin's method, and our own script averages over energy, so counts and shares are approximate.", "A shell's centre is the mean energy of the middle 80% of its filled states, over all its element's atoms, and its marks are the means around their 10% and 90% points. Its count includes its share of the bonds, so a formally empty shell has one too.", "Energies are from the Fermi level, and states are counted down to −12 eV, or −17 for Sc 3d, In 5s, In 5p, Ge 4s and Ge 4p. A shell may have gaps between its marks, so its centre is a mean and needn't be a level. Weight in a distant band can pull a mark far out, and the centre too.", "Densities of states are of both spins, and are converged to about 5%, except beside narrow peaks and in dips. Those at the Fermi level are averaged over about 0.1 eV, so beside a steep edge they take in its tail.", "The rest of the states lies in shells that aren't named, such as most elements' outer s, or in no orbital, as between the atoms. Most metals' empty p shells aren't projected on, so their neighbours' counts and shares take in part of that weight.", "The d shell of Sc is wide enough to take in part of the neighbours' states, so its weight in the filled states and at the Fermi level can be too high.", "These states are calculated without spin–orbit coupling, which would split In 5p."], "structure": {"cell": {"a": 14.792, "b": 3.988, "c": 6.778, "beta": 107.97}, "sites": [["Sc", "4i", 0.3434, 0, 0.0674], ["Sc", "4i", 0.4111, 0, 0.6139], ["Ni", "4i", 0.2221, 0, 0.6172], ["In", "2a", 0, 0, 0], ["Ge", "4i", 0.0691, 0, 0.6594], ["Ge", "4i", 0.1972, 0, 0.2454]], "relaxed_in": "r²SCAN", "starting_structure": "a calculated one, made by putting other elements into a structure from the Materials Project or the Crystallography Open Database and relaxing it with the learned potential PET-OMat"}, "values": {"filled_shells": {"Sc 3d": {"electrons_per_atom": 1.9, "centre_eV": -2.06, "lower_mark_eV": -6.4, "upper_mark_eV": -0.3}, "Ni 3d": {"electrons_per_atom": 8.9, "centre_eV": -2.1, "lower_mark_eV": -3.5, "upper_mark_eV": -0.8}, "In 5s": {"electrons_per_atom": 1.1, "centre_eV": -6.38, "lower_mark_eV": -10.0, "upper_mark_eV": -2.7}, "In 5p": {"electrons_per_atom": 2.3, "centre_eV": -3.55, "lower_mark_eV": -9.4, "upper_mark_eV": -0.9}, "Ge 4s": {"electrons_per_atom": 1.4, "centre_eV": -9.17, "lower_mark_eV": -10.9, "upper_mark_eV": -5.1}, "Ge 4p": {"electrons_per_atom": 3.2, "centre_eV": -3.24, "lower_mark_eV": -6.0, "upper_mark_eV": -1.0}}, "states_at_the_fermi_level_per_eV_per_atom": 0.28, "mean_states_per_eV_per_atom_in_ranges_from_the_fermi_level": {"−1.5 to 0 eV": 0.65, "−0.3 to 0 eV": 0.57, "0 to 0.3 eV": 0.26, "0 to 1.5 eV": 0.55}, "shares_at_the_fermi_level_percent": {"Sc 3d": 48, "Ni 3d": 24, "Ge 4p": 19, "In 5p": 3, "Ge 4s": 1, "the rest": 5}, "states_at_the_fermi_level_per_eV_per_atom_of_its_element": {"Sc 3d": 0.36, "Ni 3d": 0.36, "In 5s": 0.009, "In 5p": 0.098, "Ge 4s": 0.006, "Ge 4p": 0.14}}, "ground_state": {"method": "r²SCAN", "program": "our DFT code", "energy_above_hull_meV_per_atom": 0, "magnetic_order": "none"}, "notes_on_the_results": {"notes": ["Within 1.5 eV of the Fermi level the density of states, per eV and atom and averaged over about 0.1 eV, is highest (1.05) at +1.35 eV. Within 1.5 eV of the Fermi level it is lowest (0.24) at +0.10 eV."]}, "run_times": {"this_property": ["Our DFT code, r²SCAN single point with density of states (11 atoms, 486 k-points, 2,890-point k-mesh for the density of states): 67 s on 16 vCPUs (AMD EPYC)."]}}